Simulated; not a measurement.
{"material": "amorphous Al₀.₉Si₀.₁O₁.₅₅ on Ge", "family": "amorphous insulators on silicon, germanium and other cubic channels", "design": {"channel": "Ge", "host": "Al", "guest": "Si", "share": 0.1, "nitrogen": 0}, "what": "one periodic stack of amorphous Al₀.₉Si₀.₁O₁.₅₅ and Ge(001), with two interfaces", "formula": "Al54Ge88O109Si6", "method": "A stack is periodic, with two abrupt interfaces on Ge(001), and has no native oxide, interlayer, hydrogen or fixed charge. The insulator has just enough extra anions to take the electrons of the faces' cut bonds. The insulator was melted and quenched between the faces by the learned potential PET-MAD, with every mass set to 25 u, under restraints that keep the channel whole, its back bonds free of anions, the anions apart and the film unpolarised. Then r²SCAN relaxed it for up to about eight steps at one k-point, with the channel's inner planes held, and lined up the two sides by the potentials at their atoms. The insulator's edges are medians over 6 cells of the glass alone, which PET-MAD quenched and r²SCAN relaxed. They are from PBE0 with 1/ε∞ of exact exchange, in one snapshot of PET-MAD's zero-point and 300 K vibrations. The channel's edges are HSE06's at r²SCAN's lattice, with the valence edge raised as spin–orbit coupling raises r²SCAN's. The code is our DFT code, but for the channel's lattice and spin–orbit shift and the glass's ε∞, which are VASP's.", "check_against_measurements": {"summary": "This method failed its check, against internal photoemission from one group on 12 channels and photoemission from seven groups on silicon. Between channels, a change in the insulator's conduction edge over the channel's valence edge was 0.68 eV off (root mean square), where 0.5 was allowed and predicting no change gives 0.70. A change of insulator was 0.69 eV off for electrons, against 0.64, and 0.87 for holes, against 0.92. Without silica, both were about twice as far off as predicting no change. Against internal photoemission, the conduction edges of insulators other than silica lay 0.5 eV too low on silicon, on average, and 0.5 eV too high on germanium. Barriers for holes were 0.7 eV too high on average, and Al₂O₃'s and HfO₂'s on silicon 0.9 to 2.3 eV too high. Nine of the alloy channels weren't compared, SiGe among them. The channel's gap, which the barrier for electrons subtracts, is unchecked, as are the density, the permittivity and the bonds.", "properties": {}}, "caveats": ["The potential feels no long-range field, and it sets where the ions near the interface end up, and so the interface's dipole. Melting eight pairs again in r²SCAN moved their mean barriers by up to 0.7 eV, and the standard errors leave that out.", "A stack has a gap if r²SCAN gives it over 0.3 eV at its one k-point. The others are averaged in, and the mean is unsound if they are the majority.", "By our own rule, a cell is partly crystallised if its cations' strongest Bragg peak is over half a perfect crystal's. Glassy ones have 0.15 to 0.4 of it, and some lie between.", "The hybrid's gaps of these glasses can miss those of real films by about 2 eV either way. Silica's is 9.9 eV against a measured 8.9 (Afanas'ev and Stesmans, 2000)."], "against_photoemission": "This very pair wasn't compared. In the check's Al₂O₃ on Ge, the insulator's conduction edge over the channel's valence edge is 0.58 eV above one group's measured value, and the barrier for holes is 0.48 eV above what follows from that group's gap of the insulator. This design may miss by another amount.", "this_stack": {"electron_barrier_ev": 3.551, "hole_barrier_ev": 3.332, "r2scan_gap_at_one_k_point_ev": 0.758}, "mean_of_all_stacks": {"electron_barrier_ev": 2.883, "hole_barrier_ev": 3.999, "percent_with_a_gap": 90.0}, "partly_crystallised": false, "strongest_bragg_peak_of_the_cations": 0.163, "mean_atom_of_the_channel_faces": {"bonds_to_insulator_anions": 2.0, "bonds_to_insulator_cations": 0.125, "bonds_along_the_face": 0.0, "share_with_under_four_bonds": 0.0}, "largest_force_left_ev_angstrom": 0.067, "quench_ps": 14.1, "structure_from_learned_potential": {"lattice_angstrom": [[11.361, 0.0, 0.0], [0.0, 11.361, 0.0], [0.0, 0.0, 32.576]], "sites_fractional": [["Ge", 0.0438, 0.0536, 0.4375], ["Ge", 0.2471, 0.2545, 0.4244], ["Ge", 0.9767, 0.4885, 0.4305], ["Ge", 0.2873, 0.7926, 0.4424], ["Ge", 0.5057, 0.9915, 0.4348], ["Ge", 0.7711, 0.2834, 0.4503], ["Ge", 0.4725, 0.4895, 0.4251], ["Ge", 0.746, 0.7573, 0.4333], ["Ge", 0.1145, 0.379, 0.3872], ["Ge", 0.3841, 0.1225, 0.3914], ["Ge", 0.1337, 0.8866, 0.3977], ["Ge", 0.3643, 0.6444, 0.3906], ["Ge", 0.6331, 0.3717, 0.3956], ["Ge", 0.874, 0.1366, 0.3987], ["Ge", 0.6255, 0.8766, 0.3888], ["Ge", 0.8688, 0.6303, 0.3907], ["Ge", 0.9935, 0.2474, 0.348], ["Ge", 0.253, 0.0013, 0.3492], ["Ge", 0.0051, 0.7556, 0.3518], ["Ge", 0.2482, 0.505, 0.3484], ["Ge", 0.5055, 0.2515, 0.3497], ["Ge", 0.7548, 0.0062, 0.351], ["Ge", 0.5015, 0.7516, 0.3473], ["Ge", 0.7486, 0.5012, 0.349], ["Ge", 0.125, 0.125, 0.3052], ["Ge", 0.375, 0.375, 0.3052], ["Ge", 0.125, 0.625, 0.3052], ["Ge", 0.375, 0.875, 0.3052], ["Ge", 0.625, 0.125, 0.3052], ["Ge", 0.875, 0.375, 0.3052], ["Ge", 0.625, 0.625, 0.3052], ["Ge", 0.875, 0.875, 0.3052], ["Ge", 0.0, 0.0, 0.2616], ["Ge", 0.25, 0.25, 0.2616], ["Ge", 0.0, 0.5, 0.2616], ["Ge", 0.25, 0.75, 0.2616], ["Ge", 0.5, 0.0, 0.2616], ["Ge", 0.75, 0.25, 0.2616], ["Ge", 0.5, 0.5, 0.2616], ["Ge", 0.75, 0.75, 0.2616], ["Ge", 0.125, 0.375, 0.218], ["Ge", 0.375, 0.125, 0.218], ["Ge", 0.125, 0.875, 0.218], ["Ge", 0.375, 0.625, 0.218], ["Ge", 0.625, 0.375, 0.218], ["Ge", 0.875, 0.125, 0.218], ["Ge", 0.625, 0.875, 0.218], ["Ge", 0.875, 0.625, 0.218], ["Ge", 0.0, 0.25, 0.1744], ["Ge", 0.25, 0.0, 0.1744], ["Ge", 0.0, 0.75, 0.1744], ["Ge", 0.25, 0.5, 0.1744], ["Ge", 0.5, 0.25, 0.1744], ["Ge", 0.75, 0.0, 0.1744], ["Ge", 0.5, 0.75, 0.1744], ["Ge", 0.75, 0.5, 0.1744], ["Ge", 0.125, 0.125, 0.1308], ["Ge", 0.375, 0.375, 0.1308], ["Ge", 0.125, 0.625, 0.1308], ["Ge", 0.375, 0.875, 0.1308], ["Ge", 0.625, 0.125, 0.1308], ["Ge", 0.875, 0.375, 0.1308], ["Ge", 0.625, 0.625, 0.1308], ["Ge", 0.875, 0.875, 0.1308], ["Ge", 0.0048, 0.9989, 0.0844], ["Ge", 0.2513, 0.2454, 0.0848], ["Ge", 0.0035, 0.4915, 0.0861], ["Ge", 0.2595, 0.747, 0.0857], ["Ge", 0.5081, 0.9893, 0.0874], ["Ge", 0.7514, 0.254, 0.0888], ["Ge", 0.4981, 0.5054, 0.0847], ["Ge", 0.7517, 0.7482, 0.084], ["Ge", 0.1353, 0.3775, 0.0386], ["Ge", 0.3766, 0.1054, 0.0466], ["Ge", 0.1399, 0.8719, 0.0419], ["Ge", 0.394, 0.6397, 0.0362], ["Ge", 0.6203, 0.3698, 0.0452], ["Ge", 0.8765, 0.1363, 0.0447], ["Ge", 0.6333, 0.8779, 0.0377], ["Ge", 0.8719, 0.6097, 0.0426], ["Ge", 0.9823, 0.272, 0.9959], ["Ge", 0.2888, 0.969, 0.9958], ["Ge", 0.0178, 0.7281, 0.007], ["Ge", 0.2457, 0.5273, 0.9964], ["Ge", 0.5049, 0.2274, 0.0073], ["Ge", 0.7268, 0.0464, 0.0012], ["Ge", 0.5143, 0.777, 0.9828], ["Ge", 0.7502, 0.4724, 0.9957], ["Si", 0.4566, 0.234, 0.5538], ["O", 0.1509, 0.1646, 0.4584], ["O", 0.5178, 0.1206, 0.7153], ["Al", 0.9309, 0.782, 0.9252], ["O", 0.0132, 0.0753, 0.6885], ["O", 0.4689, 0.6783, 0.6006], ["Al", 0.8391, 0.7706, 0.6296], ["Al", 0.0945, 0.1256, 0.5262], ["O", 0.5659, 0.4182, 0.8041], ["O", 0.1161, 0.2783, 0.5439], ["O", 0.1251, 0.6265, 0.9788], ["O", 0.5927, 0.8393, 0.8547], ["O", 0.5344, 0.7264, 0.5226], ["O", 0.3519, 0.3788, 0.4417], ["O", 0.8586, 0.097, 0.88], ["O", 0.4584, 0.2081, 0.7871], ["O", 0.0502, 0.439, 0.9285], ["Al", 0.6361, 0.6532, 0.7247], ["O", 0.3485, 0.9922, 0.7292], ["Al", 0.683, 0.3834, 0.5434], ["O", 0.065, 0.5816, 0.4587], ["O", 0.2425, 0.266, 0.9119], ["O", 0.8937, 0.3641, 0.7335], ["O", 0.0145, 0.4143, 0.5916], ["Al", 0.5719, 0.4074, 0.6863], ["Al", 0.3082, 0.4117, 0.7197], ["Al", 0.0138, 0.2529, 0.5918], ["Al", 0.6464, 0.5538, 0.811], ["Al", 0.4016, 0.6426, 0.7733], ["Al", 0.4604, 0.0581, 0.7654], ["Al", 0.8707, 0.0398, 0.6967], ["Al", 0.8899, 0.495, 0.6093], ["Al", 0.9241, 0.077, 0.9281], ["Al", 0.1148, 0.8248, 0.6509], ["O", 0.6987, 0.13, 0.5951], ["O", 0.976, 0.568, 0.7363], ["Al", 0.6592, 0.0981, 0.5165], ["Si", 0.3541, 0.4869, 0.6344], ["O", 0.8242, 0.8551, 0.4634], ["O", 0.0862, 0.76, 0.9138], ["Al", 0.7561, 0.1824, 0.8551], ["Al", 0.1337, 0.099, 0.6586], ["O", 0.6581, 0.2795, 0.7492], ["O", 0.6683, 0.5033, 0.7103], ["O", 0.3831, 0.2749, 0.5149], ["Al", 0.1601, 0.6035, 0.4988], ["O", 0.7908, 0.5533, 0.7949], ["O", 0.4659, 0.3663, 0.7276], ["Al", 0.8916, 0.4728, 0.9253], ["O", 0.2415, 0.7965, 0.8564], ["O", 0.8108, 0.8112, 0.8896], ["O", 0.7911, 0.9819, 0.8186], ["O", 0.0904, 0.5886, 0.5462], ["O", 0.6532, 0.2849, 0.6662], ["Al", 0.1469, 0.4326, 0.5593], ["O", 0.5625, 0.6423, 0.774], ["Al", 0.3609, 0.3625, 0.93], ["O", 0.86, 0.4824, 0.6597], ["Al", 0.5625, 0.6524, 0.6401], ["O", 0.4003, 0.893, 0.4573], ["Al", 0.581, 0.97, 0.8295], ["O", 0.3929, 0.8724, 0.9708], ["O", 0.8887, 0.2037, 0.6224], ["O", 0.9191, 0.8094, 0.9778], ["O", 0.3454, 0.5567, 0.7308], ["O", 0.6062, 0.986, 0.7733], ["O", 0.4249, 0.9861, 0.815], ["O", 0.5524, 0.3319, 0.5647], ["O", 0.5032, 0.4883, 0.6441], ["O", 0.6445, 0.6527, 0.456], ["Al", 0.459, 0.019, 0.588], ["O", 0.2372, 0.4737, 0.5127], ["O", 0.2491, 0.7229, 0.4876], ["Al", 0.9237, 0.7778, 0.7244], ["Al", 0.6342, 0.4465, 0.8958], ["Al", 0.2826, 0.2572, 0.6292], ["Al", 0.3629, 0.4115, 0.4955], ["O", 0.2918, 0.4928, 0.9469], ["O", 0.1996, 0.9126, 0.7891], ["O", 0.0997, 0.672, 0.8087], ["O", 0.3326, 0.6138, 0.8185], ["O", 0.2859, 0.4205, 0.595], ["Al", 0.2878, 0.1096, 0.9105], ["O", 0.3633, 0.8994, 0.5762], ["O", 0.9157, 0.759, 0.7806], ["O", 0.1896, 0.0186, 0.5416], ["O", 0.5833, 0.9146, 0.5833], ["O", 0.5194, 0.1061, 0.5434], ["Al", 0.2904, 0.9312, 0.8316], ["O", 0.6154, 0.1441, 0.9811], ["O", 0.1523, 0.9697, 0.6302], ["Si", 0.214, 0.658, 0.8407], ["O", 0.7275, 0.0576, 0.6724], ["Al", 0.346, 0.6883, 0.6961], ["O", 0.3242, 0.3716, 0.6656], ["Al", 0.6595, 0.7459, 0.8885], ["O", 0.7887, 0.6825, 0.7158], ["O", 0.6157, 0.1168, 0.8488], ["O", 0.9609, 0.8191, 0.536], ["O", 0.1322, 0.2236, 0.6255], ["O", 0.6064, 0.0606, 0.4673], ["O", 0.6411, 0.5842, 0.8665], ["O", 0.2315, 0.0511, 0.9561], ["Al", 0.8887, 0.9196, 0.5068], ["Si", 0.9403, 0.3642, 0.8393], ["O", 0.4149, 0.3096, 0.9761], ["O", 0.0383, 0.2819, 0.8597], ["O", 0.9299, 0.6206, 0.9266], ["O", 0.9974, 0.4468, 0.8033], ["O", 0.9629, 0.7901, 0.6656], ["O", 0.7852, 0.0172, 0.5314], ["O", 0.476, 0.5202, 0.4823], ["Si", 0.5867, 0.6145, 0.5003], ["O", 0.7119, 0.259, 0.5042], ["Al", 0.0939, 0.3045, 0.9085], ["Al", 0.4094, 0.0572, 0.6843], ["Al", 0.4886, 0.7947, 0.5688], ["O", 0.8093, 0.0318, 0.9577], ["O", 0.351, 0.7648, 0.7465], ["Al", 0.0944, 0.6003, 0.9215], ["O", 0.0085, 0.2046, 0.9443], ["O", 0.8392, 0.2698, 0.8161], ["O", 0.3807, 0.184, 0.593], ["O", 0.8139, 0.9287, 0.6137], ["Al", 0.8795, 0.9388, 0.8606], ["O", 0.6719, 0.5223, 0.5225], ["O", 0.7233, 0.4878, 0.9402], ["Al", 0.0335, 0.4256, 0.7486], ["O", 0.4332, 0.1388, 0.9028], ["O", 0.7731, 0.3902, 0.5875], ["O", 0.9955, 0.0309, 0.4883], ["O", 0.9048, 0.6523, 0.5978], ["Al", 0.7475, 0.2638, 0.6219], ["O", 0.9764, 0.1191, 0.5623], ["O", 0.17, 0.3751, 0.7358], ["O", 0.6809, 0.2974, 0.8828], ["O", 0.8664, 0.4331, 0.8737], ["O", 0.2975, 0.6014, 0.6528], ["O", 0.9891, 0.9476, 0.9111], ["Al", 0.5379, 0.2241, 0.8814], ["O", 0.6989, 0.7161, 0.6359], ["Al", 0.8352, 0.5227, 0.7097], ["O", 0.0174, 0.8926, 0.8395], ["Al", 0.662, 0.9921, 0.6253], ["Al", 0.0194, 0.7125, 0.5671], ["O", 0.8827, 0.3913, 0.4604], ["O", 0.1761, 0.5719, 0.8769], ["O", 0.241, 0.8065, 0.6826], ["O", 0.2877, 0.1384, 0.6672], ["Al", 0.7601, 0.9815, 0.7675], ["O", 0.4876, 0.3776, 0.8976], ["O", 0.2237, 0.0091, 0.8744], ["Al", 0.2384, 0.8718, 0.737], ["Al", 0.809, 0.2715, 0.7624], ["Al", 0.2061, 0.9186, 0.5805], ["O", 0.076, 0.833, 0.7359], ["O", 0.8391, 0.9147, 0.727], ["Al", 0.9384, 0.6072, 0.7904], ["Al", 0.8457, 0.0652, 0.5842], ["O", 0.5147, 0.692, 0.6905], ["O", 0.5893, 0.7366, 0.9383], ["O", 0.5008, 0.0233, 0.6413], ["Si", 0.5314, 0.3189, 0.7712], ["O", 0.8746, 0.3802, 0.9761], ["Al", 0.6595, 0.1665, 0.7051], ["Al", 0.1181, 0.8853, 0.8835], ["O", 0.8004, 0.1262, 0.74], ["O", 0.1307, 0.7826, 0.5966], ["Al", 0.06, 0.8243, 0.7921]]}, "structure_after_r2scan": {"lattice_angstrom": [[11.361, 0.0, 0.0], [0.0, 11.361, 0.0], [0.0, 0.0, 32.576]], "sites_fractional": [["Ge", 0.0403, 0.0513, 0.4385], ["Ge", 0.2428, 0.2503, 0.424], ["Ge", 0.9735, 0.4843, 0.4316], ["Ge", 0.2837, 0.7877, 0.4431], ["Ge", 0.4986, 0.987, 0.4352], ["Ge", 0.7674, 0.2819, 0.4506], ["Ge", 0.4663, 0.4847, 0.426], ["Ge", 0.7428, 0.7539, 0.4341], ["Ge", 0.1117, 0.3778, 0.3875], ["Ge", 0.3827, 0.1211, 0.3917], ["Ge", 0.1322, 0.8854, 0.399], ["Ge", 0.3634, 0.6416, 0.3916], ["Ge", 0.6289, 0.3715, 0.3969], ["Ge", 0.872, 0.1347, 0.4], ["Ge", 0.6228, 0.8744, 0.3898], ["Ge", 0.8679, 0.6281, 0.3918], ["Ge", 0.9909, 0.2457, 0.3479], ["Ge", 0.2511, 0.9995, 0.3492], ["Ge", 0.0036, 0.7542, 0.3518], ["Ge", 0.2469, 0.5036, 0.3483], ["Ge", 0.5044, 0.2504, 0.3495], ["Ge", 0.7528, 0.0043, 0.3508], ["Ge", 0.5001, 0.7496, 0.3472], ["Ge", 0.7471, 0.5001, 0.3492], ["Ge", 0.125, 0.125, 0.3052], ["Ge", 0.375, 0.375, 0.3052], ["Ge", 0.125, 0.625, 0.3052], ["Ge", 0.375, 0.875, 0.3052], ["Ge", 0.625, 0.125, 0.3052], ["Ge", 0.875, 0.375, 0.3052], ["Ge", 0.625, 0.625, 0.3052], ["Ge", 0.875, 0.875, 0.3052], ["Ge", 0.0, 0.0, 0.2616], ["Ge", 0.25, 0.25, 0.2616], ["Ge", 0.0, 0.5, 0.2616], ["Ge", 0.25, 0.75, 0.2616], ["Ge", 0.5, 0.0, 0.2616], ["Ge", 0.75, 0.25, 0.2616], ["Ge", 0.5, 0.5, 0.2616], ["Ge", 0.75, 0.75, 0.2616], ["Ge", 0.125, 0.375, 0.218], ["Ge", 0.375, 0.125, 0.218], ["Ge", 0.125, 0.875, 0.218], ["Ge", 0.375, 0.625, 0.218], ["Ge", 0.625, 0.375, 0.218], ["Ge", 0.875, 0.125, 0.218], ["Ge", 0.625, 0.875, 0.218], ["Ge", 0.875, 0.625, 0.218], ["Ge", 0.0, 0.25, 0.1744], ["Ge", 0.25, 0.0, 0.1744], ["Ge", 0.0, 0.75, 0.1744], ["Ge", 0.25, 0.5, 0.1744], ["Ge", 0.5, 0.25, 0.1744], ["Ge", 0.75, 0.0, 0.1744], ["Ge", 0.5, 0.75, 0.1744], ["Ge", 0.75, 0.5, 0.1744], ["Ge", 0.125, 0.125, 0.1308], ["Ge", 0.375, 0.375, 0.1308], ["Ge", 0.125, 0.625, 0.1308], ["Ge", 0.375, 0.875, 0.1308], ["Ge", 0.625, 0.125, 0.1308], ["Ge", 0.875, 0.375, 0.1308], ["Ge", 0.625, 0.625, 0.1308], ["Ge", 0.875, 0.875, 0.1308], ["Ge", 0.0049, 0.9975, 0.0856], ["Ge", 0.2493, 0.2457, 0.0858], ["Ge", 0.0014, 0.4901, 0.0861], ["Ge", 0.2594, 0.7462, 0.0862], ["Ge", 0.5073, 0.9893, 0.0881], ["Ge", 0.7526, 0.2527, 0.0892], ["Ge", 0.4974, 0.5049, 0.0858], ["Ge", 0.7521, 0.7466, 0.0848], ["Ge", 0.1301, 0.3721, 0.0385], ["Ge", 0.372, 0.1044, 0.0482], ["Ge", 0.1352, 0.8683, 0.0429], ["Ge", 0.3889, 0.634, 0.0367], ["Ge", 0.6165, 0.3663, 0.0468], ["Ge", 0.8748, 0.1304, 0.0454], ["Ge", 0.6317, 0.8747, 0.0391], ["Ge", 0.8676, 0.6062, 0.0428], ["Ge", 0.9759, 0.2665, 0.9973], ["Ge", 0.2831, 0.9681, 0.9983], ["Ge", 0.0133, 0.7236, 0.0082], ["Ge", 0.2392, 0.5221, 0.9978], ["Ge", 0.5018, 0.2238, 0.0094], ["Ge", 0.7237, 0.0416, 0.003], ["Ge", 0.508, 0.7741, 0.9864], ["Ge", 0.7455, 0.4663, 0.9974], ["Si", 0.4518, 0.2292, 0.5549], ["O", 0.1478, 0.1619, 0.4577], ["O", 0.5084, 0.1186, 0.7168], ["Al", 0.9233, 0.7787, 0.9268], ["O", 0.0065, 0.0707, 0.6901], ["O", 0.4618, 0.6744, 0.6018], ["Al", 0.8319, 0.7656, 0.6304], ["Al", 0.0856, 0.1204, 0.529], ["O", 0.5613, 0.4121, 0.8065], ["O", 0.1066, 0.2733, 0.5453], ["O", 0.1207, 0.623, 0.98], ["O", 0.582, 0.8362, 0.858], ["O", 0.5284, 0.721, 0.5238], ["O", 0.3457, 0.3758, 0.4428], ["O", 0.8492, 0.0898, 0.8805], ["O", 0.4518, 0.2035, 0.7895], ["O", 0.0421, 0.4343, 0.9308], ["Al", 0.6288, 0.647, 0.726], ["O", 0.3405, 0.9886, 0.7309], ["Al", 0.6779, 0.3796, 0.5443], ["O", 0.0594, 0.5747, 0.4615], ["O", 0.2342, 0.2593, 0.9144], ["O", 0.8865, 0.3598, 0.7354], ["O", 0.008, 0.4109, 0.5933], ["Al", 0.565, 0.4028, 0.6879], ["Al", 0.302, 0.4068, 0.7215], ["Al", 0.0055, 0.2497, 0.5938], ["Al", 0.639, 0.5496, 0.8129], ["Al", 0.3941, 0.6375, 0.7744], ["Al", 0.4524, 0.054, 0.7667], ["Al", 0.8636, 0.0356, 0.6977], ["Al", 0.8835, 0.4915, 0.6106], ["Al", 0.9159, 0.072, 0.9285], ["Al", 0.108, 0.8196, 0.6524], ["O", 0.6923, 0.1254, 0.5975], ["O", 0.9684, 0.5634, 0.7383], ["Al", 0.6532, 0.0943, 0.5165], ["Si", 0.3474, 0.4805, 0.6362], ["O", 0.8202, 0.8521, 0.4646], ["O", 0.0775, 0.7548, 0.9148], ["Al", 0.7478, 0.1797, 0.8566], ["Al", 0.1263, 0.0945, 0.6597], ["O", 0.6517, 0.2724, 0.7514], ["O", 0.6623, 0.4971, 0.7124], ["O", 0.3793, 0.2699, 0.5157], ["Al", 0.1571, 0.5983, 0.5006], ["O", 0.7843, 0.5506, 0.7986], ["O", 0.4602, 0.3625, 0.7298], ["Al", 0.8839, 0.4681, 0.9267], ["O", 0.2337, 0.7903, 0.8578], ["O", 0.802, 0.8064, 0.8919], ["O", 0.7745, 0.9672, 0.8201], ["O", 0.0864, 0.5848, 0.5479], ["O", 0.6471, 0.2807, 0.6681], ["Al", 0.1398, 0.4275, 0.5605], ["O", 0.5553, 0.6368, 0.7756], ["Al", 0.3549, 0.3538, 0.9315], ["O", 0.8557, 0.4799, 0.6612], ["Al", 0.5556, 0.6476, 0.6409], ["O", 0.3944, 0.8898, 0.4586], ["Al", 0.5785, 0.9637, 0.83], ["O", 0.3884, 0.8712, 0.9751], ["O", 0.8816, 0.2025, 0.6249], ["O", 0.9165, 0.8084, 0.9795], ["O", 0.3394, 0.552, 0.7321], ["O", 0.598, 0.981, 0.7737], ["O", 0.4195, 0.9802, 0.8166], ["O", 0.5478, 0.3273, 0.5657], ["O", 0.4966, 0.4832, 0.6457], ["O", 0.6414, 0.6498, 0.4572], ["Al", 0.453, 0.0146, 0.5894], ["O", 0.2332, 0.4682, 0.5147], ["O", 0.2445, 0.7184, 0.4884], ["Al", 0.9161, 0.7736, 0.7253], ["Al", 0.625, 0.4409, 0.8973], ["Al", 0.2756, 0.2533, 0.6301], ["Al", 0.3584, 0.4067, 0.4966], ["O", 0.2857, 0.4841, 0.9489], ["O", 0.1928, 0.9063, 0.7906], ["O", 0.0895, 0.6678, 0.8109], ["O", 0.3231, 0.6074, 0.8194], ["O", 0.2787, 0.4128, 0.5972], ["Al", 0.2808, 0.1033, 0.9115], ["O", 0.3571, 0.8947, 0.5777], ["O", 0.9082, 0.7558, 0.7816], ["O", 0.1822, 0.0147, 0.5439], ["O", 0.5769, 0.9097, 0.5853], ["O", 0.5156, 0.1017, 0.5449], ["Al", 0.2849, 0.9244, 0.8327], ["O", 0.6116, 0.1385, 0.9843], ["O", 0.1457, 0.9643, 0.632], ["Si", 0.2052, 0.6519, 0.8419], ["O", 0.7189, 0.0525, 0.6745], ["Al", 0.3393, 0.6835, 0.6972], ["O", 0.3189, 0.3658, 0.6677], ["Al", 0.6496, 0.7415, 0.8909], ["O", 0.7813, 0.6773, 0.7179], ["O", 0.6087, 0.1122, 0.85], ["O", 0.9555, 0.8171, 0.5375], ["O", 0.125, 0.2191, 0.6268], ["O", 0.5986, 0.0548, 0.4683], ["O", 0.6319, 0.58, 0.8691], ["O", 0.2255, 0.047, 0.9579], ["Al", 0.8838, 0.9176, 0.5079], ["Si", 0.9337, 0.3589, 0.8406], ["O", 0.4137, 0.3064, 0.9778], ["O", 0.0311, 0.2764, 0.8617], ["O", 0.9213, 0.616, 0.9298], ["O", 0.991, 0.4418, 0.8051], ["O", 0.9556, 0.7843, 0.6667], ["O", 0.7788, 0.0143, 0.5325], ["O", 0.4721, 0.5152, 0.4829], ["Si", 0.5823, 0.6105, 0.501], ["O", 0.7066, 0.2554, 0.5042], ["Al", 0.0867, 0.3007, 0.9101], ["Al", 0.401, 0.0538, 0.6858], ["Al", 0.4826, 0.7906, 0.5699], ["O", 0.8028, 0.027, 0.9588], ["O", 0.3448, 0.7603, 0.7479], ["Al", 0.0854, 0.5958, 0.9228], ["O", 0.0002, 0.1998, 0.9459], ["O", 0.8325, 0.2647, 0.8178], ["O", 0.3757, 0.18, 0.5943], ["O", 0.8068, 0.9242, 0.6156], ["Al", 0.8687, 0.9317, 0.8613], ["O", 0.6667, 0.5184, 0.5237], ["O", 0.7157, 0.4804, 0.9424], ["Al", 0.0265, 0.4211, 0.7501], ["O", 0.4262, 0.1359, 0.9054], ["O", 0.7663, 0.3866, 0.589], ["O", 0.9908, 0.0306, 0.4897], ["O", 0.8984, 0.6483, 0.5985], ["Al", 0.7404, 0.2603, 0.6234], ["O", 0.9685, 0.1137, 0.5651], ["O", 0.1641, 0.3713, 0.7383], ["O", 0.6729, 0.2914, 0.8854], ["O", 0.8598, 0.426, 0.8757], ["O", 0.2905, 0.5951, 0.6545], ["O", 0.9821, 0.9426, 0.9125], ["Al", 0.5294, 0.219, 0.8817], ["O", 0.6926, 0.7093, 0.6373], ["Al", 0.8287, 0.5185, 0.711], ["O", 0.008, 0.8888, 0.8405], ["Al", 0.6544, 0.9874, 0.6274], ["Al", 0.0134, 0.7086, 0.568], ["O", 0.879, 0.3879, 0.4615], ["O", 0.1677, 0.5664, 0.8786], ["O", 0.2346, 0.8011, 0.684], ["O", 0.2799, 0.1343, 0.6684], ["Al", 0.7521, 0.9748, 0.7681], ["O", 0.4788, 0.372, 0.8983], ["O", 0.2175, 0.0019, 0.8758], ["Al", 0.232, 0.8669, 0.7382], ["Al", 0.8028, 0.2655, 0.7638], ["Al", 0.1999, 0.9139, 0.5822], ["O", 0.0693, 0.8281, 0.7371], ["O", 0.8322, 0.9098, 0.7278], ["Al", 0.9298, 0.604, 0.7918], ["Al", 0.837, 0.0599, 0.5857], ["O", 0.5084, 0.6862, 0.6916], ["O", 0.5838, 0.7338, 0.942], ["O", 0.4932, 0.0191, 0.643], ["Si", 0.5255, 0.3136, 0.7731], ["O", 0.8687, 0.3749, 0.9786], ["Al", 0.651, 0.1615, 0.7066], ["Al", 0.1094, 0.8799, 0.884], ["O", 0.7952, 0.1202, 0.7421], ["O", 0.124, 0.7781, 0.5981], ["Al", 0.0524, 0.82, 0.7929]]}, "definitions": "The barrier for holes is the channel's valence edge less the insulator's, and that for electrons is the insulator's conduction edge less the channel's. By our own rule, the glass's valence edge passes over one filled level for every 20 anions, which in oxides usually puts it 0.2 to 0.7 eV under the highest, and with nitrogen can put it further. Its conduction edge passes over up to as many empty levels that are spread over fewer than ten atoms.", "run_times": ["r²SCAN and HSE06 on the channel's crystal in our DFT code (8 atoms): 44 s on 16 vCPUs (Intel Xeon).", "melt, quench and vibrations of the glass with PET-MAD, 6 runs (125 atoms): 2,697 to 4,099 s each on 4 vCPUs (AMD EPYC).", "r²SCAN relaxation of the glass in our DFT code, 6 runs (125 atoms): 99 to 333 s each on 16 vCPUs (AMD EPYC, Intel Xeon).", "levels of the glass in our DFT code, once with HSE06 and twice with dielectric-dependent PBE0, 6 runs (125 atoms): 133 to 356 s each on 16 vCPUs (AMD EPYC, Intel Xeon).", "melt and quench of the insulator on the channel with PET-MAD, 10 runs (257 atoms): 643 to 1,427 s each on 16 vCPUs (AMD EPYC, Intel Xeon).", "r²SCAN relaxation of the stack in our DFT code, 10 runs (257 atoms): 237 to 560 s each on 16 vCPUs (AMD EPYC, Intel Xeon)."]}